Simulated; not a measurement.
{"reaction": "[B(NH2)3]2 → 2 B(NH2)3", "what": "Splitting the dimer of triaminoborane, in the gas", "ligands": {"NH2": "amido"}, "about": "Each species is calculated as one uncharged molecule in vacuum, in its lowest form found, whatever its form in a real solid, liquid or vapour. Molecules are chosen to fill series, and some have never been made.", "series": ["Splitting the dimer of M(NH2)3, in the gas", "Splitting the dimer of BZ3, in the gas"], "method": {"program": "The DFT code, in Gaussian basis sets, with all electrons and scalar relativity (X2C).", "structures": "Shapes, conformers and spins were searched with the learned potential OrbMol-v2. The lowest few of each spin were then relaxed in PBE0-D3(BJ), which also gave the harmonic vibrations. That used x2c-TZVPPall on C and H, and the energies' basis on other atoms.", "energies": "Single points on those structures, each with a search for lower electronic states, in x2c-TZVPPall (quadruple zeta from K on) with added diffuse functions, and with no counterpoise correction. Open shells are unrestricted, and so is a singlet where that lowers it. Each species has the spin that is lowest in ωB97M-V, which is the main method. ωB97M(2) is a double hybrid.", "CCSD(T)": "On restricted Hartree–Fock orbitals, in x2c-TZVPPall, plus MP2's change on going to x2c-QZVPPall with added diffuse functions. Hf to Hg instead have cc-pwCVTZ-PP and cc-pwCVQZ-PP, with core potentials. The valence is correlated, with any shells just under it, and the rest is frozen. It isn't extrapolated to a complete basis.", "thermal_terms": "An ideal gas at 1 bar, of rigid rotors with PBE0-D3(BJ)'s unscaled harmonic vibrations. The entropy of modes under about 100 cm⁻¹ is damped by Grimme's formula. Only one conformer counts, so entropies and free energies of floppy molecules are rough. All the methods share these terms, and the spin–orbit shift.", "charges_and_bond_orders": "Intrinsic charges and spin populations come from the DFT code's own form of intrinsic atomic orbitals, and bond orders are Wiberg–Mayer indices in similar orbitals.", "spin_orbit_coupling": "Only degenerate radicals' first-order lowering is counted, from their PBE0 orbitals, or for a free atom from the DFT code's built-in PBE atom."}, "check_against_measurements": "This reaction counts as unchecked, as the check had too few cases like it. On 20 measured enthalpies of splitting dimers (halides of Li, Na, K, Al, Ga, In, Sn and Fe, and Al2Me6), ωB97M-V is off by a mean of 5 kJ/mol (3.1%), and passes the marks that were set beforehand.", "check_of_the_search": "Of 139 random reactions that were searched again, with 2.5 times the effort and other random starts, 0 of 263 species and 2 of 32 saddles came out over 4 kJ/mol lower. The largest fall in a barrier was 41 kJ/mol (13%). The reaction enthalpies moved by a mean of 0.1 kJ/mol (0.04%). That leaves out 1 whose repeat hadn't ended.", "products_less_reactants": {"enthalpy_at_298_K_kJ_per_mol": {"ωB97M-V": 14.0, "PBE0-D3(BJ)": 16.9, "r²SCAN-D4": 16.1, "ωB97M(2)": 14.2, "CCSD(T)": 15.4}, "agreement": "The 5 values agree on its sign. They span 3 kJ/mol, or 20% of ωB97M-V's.", "its_parts_kJ_per_mol": {"ωB97M-V electronic energy": 21.5, "spin–orbit shift": 0.0, "PBE0-D3(BJ) zero-point energy": -10.6, "heating to 298 K": 3.1}, "PBE0-D3(BJ)_entropy_at_298_K_J_per_mol_K": 153, "ωB97M-V_Gibbs_energy_at_1_bar_kJ_per_mol": {"298 K": -32, "500 K": -63, "700 K": -93}, "D3(BJ)_dispersion's_part_of_PBE0's_value_kJ_per_mol": 8.1}, "ceilings_on_the_rate": {"method": "A rough ceiling, as no path was searched: the equilibrium constant, times the rate at which the two products would rejoin if every collision of hard spheres 5 Å across did so, and at most kT/h. A barrier to rejoining, a change of spin or the need to line up makes the real rate lower, perhaps by powers of ten. It's the forward rate alone, in the high-pressure limit, so a small molecule at a reactor's pressure can be far slower, and a surface far faster. The rates aren't checked against measurements, and an error of 10 kJ/mol changes one 8-fold at 300 °C. The methods share their entropies, whose error can be tenfold too, and isn't in the spread.", "200 °C": "In every method it's at the cap that kT/h sets, 10^13.0 per s, so the energies don't limit it.", "300 °C": "In every method it's at the cap that kT/h sets, 10^13.1 per s, so the energies don't limit it.", "400 °C": "In every method it's at the cap that kT/h sets, 10^13.1 per s, so the energies don't limit it."}, "species": [{"species": "[B(NH2)3]2", "name": "triaminoborane dimer", "formula": "H12B2N6", "spin": "singlet", "starts_relaxed": {"by the learned potential": 72, "by DFT, until clearly higher": 5}, "in_PBE0-D3(BJ)": {"bonds_to_the_centre": [{"ligand": "NH2", "count": 6, "distances_Å": {"B–N": 1.424}, "bond_order": 1.16, "relaxed_force_constant_N_per_m": 564, "ligand's_intrinsic_charge_e": -0.16}], "angles_degrees": {"N–B–N": [120]}, "distance_between_the_centres_Å": 4.329, "bond_order_between_the_centres": 0.0, "centre's_charge_e": {"intrinsic": 0.45, "Bader": 2.28}, "dipole_moment_D": 1.63, "highest_filled_level_eV": -6.12, "orbital_gap_eV": 5.71, "zero_point_energy_kJ_per_mol": 445.0, "entropy_at_298_K_J_per_mol_K": 484, "strongest_harmonic_infrared_bands_[cm⁻¹,km/mol]": [[422, 377], [1402, 316], [1417, 519], [1645, 323], [3606, 347]], "atoms_Å": "B 0.000 0.000 0.000; N -0.321 0.497 -1.296; H -0.958 1.256 -1.443; H 0.053 0.105 -2.144; N -0.604 0.584 1.160; H -0.316 0.351 2.091; H -1.148 1.425 1.117; N 0.902 -1.093 0.142; H 1.346 -1.547 -0.639; H 1.157 -1.473 1.033; B 1.931 -1.672 -3.495; N 3.149 -1.076 -3.925; H 3.167 -0.215 -4.439; H 4.026 -1.280 -3.484; N 0.678 -1.174 -3.974; H -0.176 -1.685 -3.841; H 0.630 -0.547 -4.755; N 1.948 -2.737 -2.540; H 2.802 -3.201 -2.289; H 1.139 -3.306 -2.372"}}, {"species": "B(NH2)3", "name": "triaminoborane", "formula": "H6BN3", "spin": "singlet", "starts_relaxed": {"by the learned potential": 32, "by DFT, until clearly higher": 1}, "in_PBE0-D3(BJ)": {"bonds_to_the_centre": [{"ligand": "NH2", "count": 3, "distances_Å": {"B–N": 1.426}, "bond_order": 1.15, "relaxed_force_constant_N_per_m": 520, "ligand's_intrinsic_charge_e": -0.15}], "angles_degrees": {"N–B–N": [120]}, "centre's_charge_e": {"intrinsic": 0.46, "Bader": 2.28}, "dipole_moment_D": 0.01, "highest_filled_level_eV": -6.64, "orbital_gap_eV": 6.36, "zero_point_energy_kJ_per_mol": 217.2, "entropy_at_298_K_J_per_mol_K": 318, "strongest_harmonic_infrared_bands_[cm⁻¹,km/mol]": [[237, 565], [1407, 446], [1631, 475], [3669, 72], [3768, 56]], "atoms_Å": "B 0.000 0.000 0.000; N 0.972 0.818 -0.647; H 1.941 0.823 -0.394; H 0.762 1.403 -1.432; N 0.382 -0.829 1.096; H 1.299 -0.816 1.497; H -0.271 -1.383 1.615; N -1.353 0.011 -0.448; H -1.663 0.533 -1.245; H -2.070 -0.559 -0.042"}}], "notes_on_the_results": {"remarks": ["The lowest dimer found is a loose pair, with no bonded bridge."]}, "run_times": ["search over shapes, conformers and spins, with the learned potential OrbMol-v2, 2 runs (10 to 20 atoms): 25 to 245 s each on 4 vCPUs (AMD EPYC).", "PBE0-D3(BJ) relaxations and vibrations, in the DFT code (20 atoms): 244 s on 8 vCPUs (AMD EPYC).", "single points in four functionals, with PBE0's charges and bond orders, in the DFT code (20 atoms): 123 s on 8 vCPUs (AMD EPYC).", "PBE0-D3(BJ) relaxations and vibrations, in the DFT code (10 atoms): 51 s on 4 vCPUs (AMD EPYC).", "single points in four functionals, with PBE0's charges and bond orders, in the DFT code (10 atoms): 37 s on 4 vCPUs (AMD EPYC).", "CCSD(T) in a triple-zeta basis, and MP2 in a quadruple-zeta one, in the DFT code (20 atoms): 294 s on 16 vCPUs (AMD EPYC).", "CCSD(T) in a triple-zeta basis, and MP2 in a quadruple-zeta one, in the DFT code (10 atoms): 22 s on 8 vCPUs (AMD EPYC)."]}